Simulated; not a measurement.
{"property": "capture of carriers at a defect's level", "host": "hexagonal La₂O₃", "formula": "La2O3", "space_group": "P-3m1", "defect": "Bi on a site of La", "symbol": "Bi_La", "level": "(0/-1)", "method": "Every value is calculated by DFT, and not measured, in our plane-wave PAW DFT code. Each is under its method's name: the screened hybrid HSE06; DD-r²SCAN, which is r²SCAN with a share of 1/ε∞ = 0.225 of unscreened exact exchange; the middle-range hybrid HISS; or plain r²SCAN, whose gap is too narrow. The cell has 120 sites, on r²SCAN's lattice, with one mean-value k-point and smooth cutoffs centred on 510 eV (HSE06 and HISS) and 540 eV (DD-r²SCAN and r²SCAN). Each charge's start came from a search of many sites, shapes and spins in r²SCAN and HSE06. HSE06 relaxed those starts. To find two states that a downhill path joins, one charge's structure is then given the other charge and relaxed. Each method relaxed both states at those spins, and followed each along the line through the minima, with closed shells kept unpolarised. Lower electronic states were searched for at both minima's structures, and not at the other points. The points take a looser SCF tolerance than the default, which moved a test's energy by under 0.2 meV. Where the carrier leaves its orbital on the defect, the difference of the two curves is extended as a straight line. Levels have Kumagai and Oba's correction (Phys. Rev. B 89, 195205), and count from that method's own band edges. The ions beyond the cell are added, as a second vibration that a point charge displaces, to the relaxation energies, Huang–Rhys factors, light, barriers and cross-sections. Cross-sections follow Alkauskas, Yan and Van de Walle (Phys. Rev. B 90, 075202), on each method's anharmonic curves. All take HSE06's electron–phonon coupling with the bands within 26 meV of the edge, uncorrected for the cell's charge, and a point charge's Sommerfeld factor at HSE06's harmonic mean mass. That analysis is by our own code. There is no spin–orbit coupling, dispersion term, vibrational entropy or narrowing of the gap by vibrations.", "lab_check": {"result": "This kind missed most of the marks that were set before it was compared with measurements. Only its levels passed. The figures are HSE06's, mostly for Si, Ge and GaN, and no gate oxide or silicon nitride was checked.", "levels": "Passed in HSE06 and DD-r²SCAN, and missed in the other two. 55 of 57 were found, and missed by 0.13 eV on average (10% of the gap), and by up to 0.67. DD-r²SCAN's missed by 0.13, HISS's by 0.18 and r²SCAN's by 0.28. Differences within a host missed by 0.14 eV, which is 90% of their mean size, though those over 0.2 eV had the right sign in 93% of pairs. The only three in oxides (Ga₂O₃ and ZnO) were all about 0.4 eV too shallow (34 to 71% of their depth). HSE06's gaps of GaN and AlN are 8% too narrow, and the other hybrids' 5 to 16% too wide. Oxides' gaps may be further off.", "relaxation_energies": "Missed. 20 were too large by 0.17 eV on average (53% of the measured mean), as an offset and not a factor, and the other hybrids' were larger still. In GaN about 0.07 eV of that comes from how the measured ones are defined. Changes within a host were good to 28%, and those over 0.1 eV had the right sign in 96% of pairs. Ten phonon energies were 37% too low, largely as they leave out the ions beyond the cell.", "light": "Missed. All 16 energies were too low, by 0.45 eV on average (17%; DD-r²SCAN's missed by 12% and HISS's by 11%) and by up to 1.3 in ZnO, though changes over 0.2 eV within a host all had the right sign. Ten widths in GaN were within 11% on average, but their order was unreliable.", "cross_sections": "Missed badly. 30 of 44 got a value. The 16 that release under three times their relaxation energy were off by a median factor of 10, and by up to 10⁵. The other 14 were off by a median factor of about 6,000, and by up to 10¹⁰ or more, nearly all too low, as were all 7 at attractive centres.", "barriers": "Missed. The cross-sections' own had a value for only 11, which missed by 0.02 eV on average, or as much as their size. Of the 16 classical barriers on the curves, 8 were under 0.1 eV, and the rest were 0.12 to 2.3 eV. So a high barrier or a small cross-section here doesn't show that the real capture is slow."}, "known_error": "A random sample, of 69 levels of 25 defects, was repeated in HSE06 in a cell about twice as large, at one k-point. In gaps over 2 eV the levels moved by 0.3% of the gap on average, the relaxation energies by 1.5% of their mean and the barriers by 5% of theirs. In narrower gaps those were 1.3%, 7% and 27%, the last mostly in a few cases. Cross-sections typically moved under twofold, but at worst by over 10⁵ (in Ge). By the later, fuller set of those repeats, about one in nine distances between the minima, and one in seven Huang–Rhys factors, moved by 10% or more. Searching 26 crossings in all coordinates changed their barriers by about 20% of their mean, and lowered 5 by over 0.1 eV. In a small cell, VASP's HSE06 repeated 172 sums of the two relaxation energies to 0.3% of their mean in the wider gaps, and to 0.5% in the narrower. In one more it ended in another electronic state, and was 55% higher. A barrier that rests on an extended curve is rough. Searching 47 defects again, with three times the random moves, found a state that was over 0.1 eV lower at 5 of their 154 stable charges (3%), all in oxides.", "definitions": "Q is the mass-weighted distance along the straight line from the higher charge's minimum (x = 0) to the lower's (x = 1). A charge's relaxation energy is its energy at the other's structure above its own minimum. Its phonon energy is from the cell's curvature along Q about that minimum, and its Huang–Rhys factor counts the phonons in its relaxation. A barrier on the curves is the least classical energy at which the two states meet, with the carrier at its band's edge. Tunnelling or a crossing off the line can make a real activation energy far lower, and a repulsive centre's field adds to it. Marcus's is (released − λ)²/4λ, for the mean relaxation energy λ, where the two are within twofold. A capture is inverted if it releases more than the final charge's relaxation energy. Light's energies are vertical ones, between the level and that band's edge. They're given where they lie in the gap and both charges keep the carrier on the defect, and don't show that it glows. A width is at half height, for a Gaussian. It takes one vibration along the line for all those in the cell, and so is narrower than they would give wherever soft and stiff ones both take part. A cross-section is for direct capture by many phonons alone, into one final structure, and is the coefficient over √(3kT/m), with the density-of-states mass. It leaves out capture through excited or hydrogen-like states, other vibrations, Auger capture and light, so a real one can be far larger. The carrier is taken to be in its band, though many oxides trap holes by themselves. A host's atom between the sites, with an empty site beside it, has sometimes just swung aside by about 1 Å, with its bonds whole. A small v is a vacancy.", "notes_with_values_in_HSE06_unless_they_name_another_method": ["In this host HSE06 traps a hole with no defect, about 0.29 eV from its band's edge. So a defect binds one only by as much as its level is deeper than that.", "Some of these results are doubtful; see the notes after them."], "band_gap_eV": {"HSE06": 5.24, "DD-r²SCAN": 6.03, "HISS": 5.89, "r²SCAN": 4.23}, "level_above_valence_band_eV": {"HSE06": 4.01, "DD-r²SCAN": 4.48, "HISS": 4.62, "r²SCAN": 3.32}, "distance_between_the_minima_u½Å": {"HSE06": 5.1, "DD-r²SCAN": 5.1, "HISS": 5.09, "r²SCAN": 4.86}, "longest_move_of_an_atom_Å": {"HSE06": 0.3, "DD-r²SCAN": 0.31, "HISS": 0.31, "r²SCAN": 0.28}, "part_of_each_relaxation_energy_from_ions_beyond_the_cell_eV": 0.31, "states": [{"charge": 0, "net_spin_μB": 0, "structure_in_HSE06": "One Bi lies on a 7-fold site of La, with 3 O at 2.16 to 2.17 Å. Of the host's other atoms, these have drawn together: O–La from 3.68 to 2.67 Å.", "relaxation_energy_eV": {"HSE06": 1.43, "DD-r²SCAN": 1.51, "HISS": 1.58, "r²SCAN": 1.31}, "phonon_energy_meV": {"HSE06": 20, "DD-r²SCAN": 21, "HISS": 21, "r²SCAN": 20}, "Huang_Rhys_factor": {"HSE06": 61.0, "DD-r²SCAN": 63.0, "HISS": 64.0, "r²SCAN": 55.0}}, {"charge": -1, "net_spin_μB": 1, "structure_in_HSE06": "One Bi lies on a 7-fold site of La, with 3 O at 2.30 to 2.31 Å. Of the host's other atoms, these have drawn together: O–La from 3.68 to 2.61 Å.", "relaxation_is_a_rough_one_from_an_extended_curve_in": "HSE06, DD-r²SCAN, HISS and r²SCAN", "relaxation_energy_eV": {"HSE06": 1.53, "DD-r²SCAN": 1.65, "HISS": 1.72, "r²SCAN": 1.3}, "phonon_energy_meV": {"HSE06": 21, "DD-r²SCAN": 22, "HISS": 23, "r²SCAN": 20}, "Huang_Rhys_factor": {"HSE06": 63.0, "DD-r²SCAN": 66.0, "HISS": 67.0, "r²SCAN": 53.0}}], "electron_capture": {"reaction": "Bi_La(0) + e⁻ → Bi_La(-1)", "centre": "neutral", "energy_released_eV": {"HSE06": 1.23, "DD-r²SCAN": 1.56, "HISS": 1.27, "r²SCAN": 0.91}, "barrier_rests_on_an_extended_curve_in": "HSE06, DD-r²SCAN, HISS and r²SCAN", "barrier_on_the_curves_eV": {"HSE06": 0.02, "DD-r²SCAN": 0.0, "HISS": 0.03, "r²SCAN": 0.03}, "Marcus's_barrier_eV": {"HSE06": 0.01, "DD-r²SCAN": 0.0, "HISS": 0.02, "r²SCAN": 0.03}, "absorbed_light_that_frees_the_carrier_eV": {"HSE06": 2.66, "DD-r²SCAN": 3.07, "HISS": 2.85, "r²SCAN": 2.22}, "doubts_on_the_cross_section": "The coupling along the line is very weak, as it is where symmetry forbids it, so other vibrations, or a band just past the edge, may carry the capture.", "direct_multiphonon_cross_section_at_300_K_cm²": {"HSE06": 4e-17, "DD-r²SCAN": 7e-17, "HISS": 2e-17, "r²SCAN": 2e-17}, "its_range_among_the_hybrids_in_decades": 0.5, "in_HSE06": {"coupling_eV_per_u½Å": 0.0012, "coupling_taken_at": "Bi_La(-1)", "Sommerfeld_factor_at_300_K": 1.0, "coefficient_at_300_K_cm³_per_s": 4.5e-10, "cross_section_cm²": {"150 K": 5.3e-17, "450 K": 3.1e-17}, "its_activation_energy_near_300_K_eV": -0.01}}, "hole_capture": {"reaction": "Bi_La(-1) + h⁺ → Bi_La(0)", "centre": "attractive", "energy_released_eV": {"HSE06": 4.01, "DD-r²SCAN": 4.48, "HISS": 4.62, "r²SCAN": 3.32}, "barrier_on_the_curves_eV": {"DD-r²SCAN": "over 2.5", "HISS": "over 2.5"}, "Marcus's_barrier_eV": {"HSE06": 1.07, "DD-r²SCAN": 1.32, "HISS": 1.34, "r²SCAN": 0.78}, "emitted_light_eV": {"HSE06": 2.57, "DD-r²SCAN": 2.96, "HISS": 3.04, "r²SCAN": 2.01}, "its_width_at_0_K_eV": {"HSE06": 0.45, "DD-r²SCAN": 0.46, "HISS": 0.47, "r²SCAN": 0.44}, "doubts_on_the_cross_section": "An attractive centre often captures much faster through its hydrogen-like states.", "direct_multiphonon_cross_section_at_300_K_cm²": {"HSE06": "under 1e-24", "DD-r²SCAN": "under 1e-24", "HISS": "under 1e-24", "r²SCAN": "under 1e-24"}, "in_HSE06": {"coupling_eV_per_u½Å": 0.01, "coupling_taken_at": "Bi_La(-1)", "Sommerfeld_factor_at_300_K": 8.5}}, "agreement_between_methods": {"the_level_lies": {"in the gap's upper half": "HSE06, DD-r²SCAN, HISS and r²SCAN"}, "the_lower_barrier_on_the_curves_is": {"the electron's": "HSE06, DD-r²SCAN, HISS and r²SCAN"}, "the_electron's_capture_is": {"not inverted": "HSE06, DD-r²SCAN, HISS and r²SCAN"}, "the_hole's_capture_is": {"inverted": "HSE06, DD-r²SCAN, HISS and r²SCAN"}, "range_of_λ_among_the_hybrids_as_percent_of_its_mean": 11}, "atoms_in_HSE06": {"orbital_that_takes_the_carrier": "By Löwdin's projections at x = 0.5 and one k-point, which can make like atoms differ, it has 53% on Bi1 (mostly p), 6% on O1 (mostly p), 6% on O2 (mostly p) and 6% on O3 (mostly p), and 2% on the half of the atoms that is furthest from the defect.", "bonds_and_near_distances_that_change_most_Å_from_0_to_-1": ["O1–Bi1 2.162 → 2.303", "O2–Bi1 2.168 → 2.307", "O3–Bi1 2.168 → 2.306", "La3–O1 2.549 → 2.412", "La2–O1 2.549 → 2.412", "La1–O2 2.542 → 2.410"], "columns": "atom | place at x = 0, in Å from the defect's middle | move to x = 1, in Å | moments at x = 0 and 1, in μB | Bader charges likewise", "nearest_atoms": ["Bi1 | 0.00 0.00 0.00 | 0.00 -0.01 0.24 | 0.00 0.50 | 1.83 1.28", "O1 | 0.00 1.93 0.97 | 0.00 0.28 -0.10 | 0.00 0.06 | -1.36 -1.38", "O2 | -1.68 -0.97 0.97 | -0.24 -0.14 -0.10 | 0.00 0.06 | -1.36 -1.38", "O3 | 1.68 -0.97 0.97 | 0.24 -0.14 -0.10 | 0.00 0.06 | -1.36 -1.38", "O4 | -2.15 1.25 -1.32 | -0.06 0.03 0.00 | 0.00 0.02 | -1.45 -1.45", "O5 | 2.15 1.25 -1.32 | 0.06 0.04 0.00 | 0.00 0.02 | -1.45 -1.45", "O6 | 0.00 -2.53 -1.30 | 0.00 -0.06 0.00 | 0.00 0.02 | -1.45 -1.45", "O7 | 0.00 -0.05 -3.41 | 0.00 0.00 -0.02 | 0.00 0.02 | -1.40 -1.41", "La1 | -1.91 -3.39 0.23 | -0.01 -0.04 -0.01 | 0.00 0.01 | 2.14 2.13", "La2 | -1.97 3.37 0.23 | -0.03 0.03 -0.01 | 0.00 0.01 | 2.15 2.13", "La3 | 1.97 3.37 0.23 | 0.03 0.03 -0.01 | 0.00 0.01 | 2.15 2.13"]}, "curves_in_HSE06": {"columns": "x | Q in u½Å | the cell's energy in eV above its own minimum, of Bi_La(0) | of Bi_La(-1). Brackets mark a point that the curve leaves out, as one charge's electrons are changing their state there or before it, and a dash one that wasn't obtained.", "points": ["-1.34 | -6.83 | 2.615 | –", "-1.00 | -5.11 | 1.413 | –", "-0.67 | -3.43 | 0.613 | –", "-0.34 | -1.73 | 0.152 | (1.400)", "0.00 | 0.00 | 0.000 | (1.156)", "0.25 | 1.27 | 0.076 | 0.719", "0.50 | 2.55 | 0.297 | 0.335", "0.75 | 3.82 | 0.649 | 0.086", "1.00 | 5.10 | 1.125 | 0.000", "1.32 | 6.72 | 1.900 | 0.144", "1.65 | 8.42 | 2.898 | 0.597", "2.00 | 10.19 | 4.143 | 1.390", "2.38 | 12.12 | 5.698 | 2.580"]}, "host_crystal": {"primitive_cell_Å": ["3.9352 0.0000 0.0000", "-1.9676 3.4080 0.0000", "0.0000 0.0000 6.1270"], "supercell_matrix": [[2, 4, 0], [2, -2, 0], [-1, -2, -2]], "nearest_image_Å": 13.6, "means_over_directions_in_r²SCAN": {"optical_permittivity": 4.45, "static_permittivity": 26.2, "mean_longitudinal_optical_phonon_meV": 64}, "masses_of_one_band_and_valley_in_HSE06": {"electron": {"density_of_states": 1.0, "harmonic_mean": 1.0}, "hole": {"density_of_states": 2.3, "harmonic_mean": 1.9}}}, "notes_on_the_results": {"notes_with_values_in_HSE06_unless_they_name_another_method": ["This Bi_La(0) lies 0.30 eV above the lowest that was found at that charge, and so is metastable. The level between the two charges' lowest states is at 4.31 eV from the valence band's edge.", "Bi_La(-1) is never the lowest charge (a negative U), by at least 0.31 eV: 0 and -2 are equal at 4.00 eV from the valence band's edge."]}, "run_times": ["HSE06 relaxation and search for lower electronic states in our DFT code, 4 runs (120 atoms): 21 to 41 s each on one H100.", "HSE06 in our DFT code: both charges' relaxations, the points of both curves, and the searches for lower electronic states (120 atoms): 148 s on one H100.", "HSE06 relaxation of the perfect supercell, and band edges in the primitive cell, in our DFT code (120 atoms): 19 s on one H200.", "HSE06 electron–phonon couplings with the band edges in our DFT code (120 atoms): 184 s on one H100.", "DD-r²SCAN in our DFT code: both charges' relaxations, the points of both curves, and the searches for lower electronic states (120 atoms): 207 s on one H100.", "DD-r²SCAN relaxation of the perfect supercell, and band edges in the primitive cell, in our DFT code (120 atoms): 19 s on one H200.", "HISS in our DFT code: both charges' relaxations, the points of both curves, and the searches for lower electronic states (120 atoms): 203 s on one H100.", "HISS relaxation of the perfect supercell, and band edges in the primitive cell, in our DFT code (120 atoms): 31 s on one H200.", "r²SCAN in our DFT code: both charges' relaxations, the points of both curves, and the searches for lower electronic states (120 atoms): 979 s on 32 vCPUs (AMD EPYC 9755).", "r²SCAN relaxation of the perfect supercell, and band edges in the primitive cell, in our DFT code (120 atoms): 18 s on 32 vCPUs (AMD EPYC)."]}